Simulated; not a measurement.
{"formula": "SrMnIn4", "space_group": "Cmcm", "property": "magnetic ground state among collinear orders", "method": {"name": "r²SCAN", "program": "dft", "known_error": "On metals of V to Ni other than oxides and halides in our tests, it told rightly whether a magnet has a net moment or is an antiferromagnet in 82 of 96, made strong magnets' net moments 14% too large on average, and gave moments to 13 of 22 that have no magnetic order. Its competing phases and elements may have used any of our builds. Put on one zero, their energies agreed within 0.13 meV per atom in nine of ten, but about one magnetic run in fifty ended in another state."}, "notes": ["The moments are spins alone, and a site's is that within a sphere whose radius is about 0.4 of its atom's shortest bond.", "A label such as In2 counts that element's sites, in the structure's order.", "Moments that are too large can reverse the polarisation's sign, as they do in iron.", "In our tests r²SCAN made most magnetic metals' net moments too large, a few by over half. A weak moment can be several times too large, and even a large one may not be real."], "caution": "Some of these results are doubtful; see the notes after them.", "values": {"magnetic_order": "ferromagnetic", "kind_of_order_is_decided_in_this_method": true, "net_moment_μB_per_formula_unit": 3.75, "magnetisation_T": 0.28, "site_moments_μB": {"Mn": 3.94, "In2": -0.03, "In3": -0.06}, "spin_polarisation_at_fermi_level_percent": -28, "list_of_orders": [{"order": "parallel spins", "energy_meV_per_magnetic_atom": 0}, {"order": "spins opposed in none of the Mn–Mn pairs at 4.49 Å, none at 4.70 Å and all at 8.74 Å", "energy_meV_per_magnetic_atom": 17.6}, {"order": "spins opposed in none of the Mn–Mn pairs at 4.49 Å, none at 4.70 Å and half at 8.74 Å", "energy_meV_per_magnetic_atom": 19.9}, {"order": "spins opposed in half of the Mn–Mn pairs at 4.49 Å, none at 4.70 Å and half at 8.74 Å", "energy_meV_per_magnetic_atom": 52}, {"order": "spins opposed in all of the Mn–Mn pairs at 4.49 Å, none at 4.70 Å and none at 8.74 Å", "energy_meV_per_magnetic_atom": 75}]}, "structure": {"cell": {"a": 4.698, "b": 17.595, "c": 7.435}, "sites": [["Sr", "4c", 0, 0.3783, 0.25], ["Mn", "4c", 0, 0.7249, 0.25], ["In", "4a", 0, 0, 0], ["In", "4c", 0, 0.5688, 0.25], ["In", "8f", 0, 0.1814, 0.0515]], "relaxed_in": "r²SCAN", "starting_structure": "a calculated one from the Alexandria database"}, "ground_state": {"method": "r²SCAN", "program": "dft", "energy_above_hull_meV_per_atom": 46}, "notes_on_the_results": {"notes": ["By their coarse meshes of k-points, the list's energies can be several meV off.", "The polarisation is averaged over about 0.1 eV, and is negative since it favours the minority spin.", "This is the lowest state found from nine collinear starts. The list's distances and energies, per Mn, are from rougher runs with fewer k-points, on the structure relaxed from parallel spins. With the two compared states relaxed and with the full k-points, the best other state lies 14.4 meV per Mn higher. The list leaves out further states, from +65 up."]}}